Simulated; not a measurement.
{"formula": "CeNbO4", "space_group": "I4_1/a", "property": "electric field gradients and quadrupole couplings", "method": {"name": "r²SCAN+U (U = 1 eV on Ce)", "program": "dft", "known_error": "In our tests on 74 crystals, none a known magnet or with a U, 83 quadrupole couplings lay typically 10% from the measured ones, but small ones can be far off, and in four salts with nearly degenerate d orbitals Fe's Mössbauer splittings were mostly 1.6 to 3 times too large."}, "notes": ["The gradients are for atoms at rest. Vzz is the tensor's principal value of largest size. A coupling is the size of eQVzz/h, for the isotope's tabulated quadrupole moment Q (Stone, IAEA, INDC(NDS)-0833, 2021).", "Spin–orbit coupling is left out, which can move the gradients at and beside Ce. In our tests it moved some heavy elements' by next to nothing, and Bi's in Bi₂Se₃ by over half.", "The gradients are those of the magnetic state, whose order, uneven filling of the orbitals or slight distortion can give a site a gradient or an asymmetry that the structure's symmetry forbids. Where it makes a site's atoms differ, the largest is given. An NQR line leaves out the hyperfine field of that order, which would split it.", "The remaining notes are on the crystal's structure and ground state.", "In our tests on UO₂, CeO₂ and CeF₃, the gap in r²SCAN+U was about 1 to 3 eV too narrow (against the measured gaps in Chen and Kaltsoyannis, J. Phys. Chem. C 126, 11426, 2022; Lukens et al., Chemical Science, 2023; and Itoh et al., Journal of Luminescence, 2009).", "r²SCAN+U can choose the wrong magnetic order, or give one to a crystal that really has none."], "caution": "The crystal's structure or ground state is in some doubt; see the notes after the results.", "values": {"sites": {"Ce": {"Vzz_1e21_V_per_m2": null}, "Nb": {"Vzz_1e21_V_per_m2": 7.46, "asymmetry": 0.0, "Vzz_axis": "along c", "isotope": "93Nb", "quadrupole_coupling_size_MHz": 57.7, "highest_NQR_line_MHz": 9.61}, "O": {"Vzz_1e21_V_per_m2": 1.43, "asymmetry": 0.33, "isotope": "17O", "quadrupole_coupling_size_MHz": 0.885, "highest_NQR_line_MHz": 0.26}}}, "structure": {"origin_choice": 2, "cell": {"a": 5.373, "c": 11.513}, "sites": [["Ce", "4a", 0, 0.25, 0.125], ["Nb", "4b", 0, 0.25, 0.625], ["O", "16f", 0.1646, 0.0059, 0.7113]], "relaxed_in": "r²SCAN+U (U = 1 eV on Ce)", "starting_structure": "a measured one from the Crystallography Open Database"}, "ground_state": {"method": "r²SCAN+U", "program": "dft", "energy_above_hull_meV_per_atom": 0, "magnetic_order": "ferromagnetic", "kind_of_order_is_decided_in_this_method": false}, "notes_on_the_results": {"notes": ["In 10²¹ V/m², Vzz comes out as −4.62 (asymmetry 0.00) at Ce. That isn't given as a value, since the f shell may be partly filled, and this calculation can't be relied on for which of its orbitals are filled.", "By Löwdin's projections, Nb's d orbitals hold 3.11 electrons, and dxy + dx²−y² − (dxz + dyz)/2 − dz² is +0.06, with z along the axis of Vzz. These counts move charge from anions to cations, so they compare only between sites with like neighbours, and to about 0.03 electron. A positive imbalance makes Vzz more positive, but uneven p orbitals, which aren't counted, often outweigh it.", "The remaining notes are on the crystal's structure and ground state.", "The magnetic order is undecided, since the lowest states are too close to rank with confidence.", "The gap depends on the order: in r²SCAN+U and on the same k-points, another state, with opposed spins and no net moment, has a gap that is 0.08 eV wider.", "The electrons with a U may settle in several states, and this is the lowest that a search found in this cell."]}, "run_times": {"this_property": ["r²SCAN+U single point with electric field gradients (12 atoms, 256 k-points, spin-polarised): 71 s on 4 vCPUs (AMD EPYC).", "r²SCAN+U single point (12 atoms, 256 k-points, spin-polarised): 76 s on 4 vCPUs (AMD EPYC).", "Together these used 9.8 vCPU-minutes."]}}